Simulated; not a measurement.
{"formula": "In2AlF5", "space_group": "P4/mmm", "property": "Bader charges", "method": {"name": "r²SCAN, with Bader's analysis of the density", "program": "our DFT code", "known_error": "In our tests on over 100 crystals, our DFT code's and VASP's mean charges of an element differed by 0.01 e in the median, and by about 0.3 e at most, in perchlorates, where our DFT code's match a calculation with all the electrons."}, "notes": ["A Bader charge is not an oxidation state: in a salt it's usually smaller, and in an alloy it also counts how the atoms share the space.", "Our own script averages the atoms' charges, and gives any maximum of the density on a bond between two like atoms of a non-metal or metalloid to those atoms.", "The remaining notes are on the crystal's structure and ground state.", "The gap of a halide in r²SCAN is typically 25 to 35% too narrow, by our tests."], "caution": "The crystal's structure or ground state is in some doubt; see the notes after the results.", "values": {"mean_charges_e": {"In": 0.94, "Al": 2.64, "F": -0.9}, "mean_basin_volumes_Å3": {"In": 28.3, "Al": 3.0, "F": 14.6}}, "structure": {"cell": {"a": 6.237, "c": 3.71}, "sites": [["In", "2e", 0, 0.5, 0.5], ["Al", "1a", 0, 0, 0], ["F", "1b", 0, 0, 0.5], ["F", "4j", 0.2033, 0.2033, 0]], "relaxed_in": "r²SCAN", "starting_structure": "a calculated one, made by putting other elements into a structure from the Materials Project or the Crystallography Open Database and relaxing it with the learned potential PET-OMat"}, "ground_state": {"method": "r²SCAN", "program": "our DFT code", "energy_above_hull_meV_per_atom": 92, "magnetic_order": "none"}, "notes_on_the_results": {"notes": ["The basins leave out 8% of the cell, where the density is under 0.001 electrons per bohr³.", "The remaining notes are on the crystal's structure and ground state.", "Another structure of this formula, one built by analogy in space group Cmcm, lies 22 meV per atom below the crystal."]}, "run_times": {"this_property": ["Our DFT code, r²SCAN single point with Bader charges (8 atoms, 250 k-points): 9 s on 4 vCPUs (Intel Xeon)."]}}